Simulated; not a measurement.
{"formula": "CdZnF4", "space_group": "I4_1/a", "property": "band gap", "method": {"name": "HSE06, without phonons or spin–orbit coupling, but for the values that name the coupling", "program": "dft"}, "notes": ["HSE06's band edges were sought on its k-mesh, at points where the ground state's bands lie at or near their edges, and where its own levels pointed to a narrower gap. So a place that symmetry doesn't fix is usually taken from those bands, and is only rough.", "Coordinates of k are in the reciprocal axes of the conventional cell."], "structure": {"origin_choice": 2, "cell": {"a": 5.221, "c": 10.872}, "sites": [["Cd", "4a", 0, 0.25, 0.125], ["Zn", "4b", 0, 0.25, 0.625], ["F", "16f", 0.1871, 0.0066, 0.2838]], "relaxed_in": "r²SCAN", "starting_structure": "a calculated one, made by putting other elements into a structure from the Materials Project or the Crystallography Open Database and relaxing it with the learned potential PET-OMat"}, "values": {"band_gap_eV": 5.89, "gap_type": "indirect", "valence_top_at": "near k = (0.36, 0.02, 0)", "conduction_bottom_at": "Γ", "least_direct_gap_eV": 5.98, "least_direct_gap_at": "Γ", "band_gap_with_spin_orbit_eV": 5.88}, "ground_state": {"method": "r²SCAN", "program": "dft", "energy_above_hull_meV_per_atom": 22, "band_gap_eV": 4.21, "magnetic_order": "none"}, "notes_on_the_results": {"notes": ["The gap with spin–orbit coupling is HSE06's, less the 0.01 eV that the coupling takes from the gap in r²SCAN on this structure."], "on_the_method": {"known_error": "In our tests on ten ionic halides to which it gave 4 to 6 eV, HSE06 was 1.1 to 2.6 eV narrower than the measured band gap."}}, "run_times": {"this_property": ["HSE06 single point with band energies (12 atoms, 32 k-points, bands at 3 k-points): 14 s on 16 vCPUs (Intel Xeon).", "r²SCAN+SOC single point with band energies (12 atoms, 75 k-points, with a search for the band edges over many further k-points): 14 s on 16 vCPUs (Intel Xeon).", "Together these used 7.5 vCPU-minutes.", "Of these, the runs added for a study of the band edges with spin–orbit coupling (methods run: r²SCAN+SOC) used 3.7 vCPU-minutes.", "A calculation may also rest on runs that weren't added for it."]}}